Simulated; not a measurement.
{"title": "On HfF₄(100), one Hf atom takes 2 NMe₂ in exchange for the surface's halide", "sort": "ligand exchange", "process": "A model of a step in thermal atomic layer etching. Materials and reagents are varied systematically, so this pair needn't be a known or workable etch.", "surface": "HfF₄(100). The reacting atom is one of the top Hf atoms, chosen for its low coordination. It starts with 6 F as neighbours, of which 1 F is terminal.", "notation": "Each energy is that of its equation's right side less the left, so it's negative where energy is released. What isn't in square brackets is a gas. NMe₂ is dimethylamide.", "series": [{"series": "On fluorides and fluorinated surfaces, a metal atom takes 2 NMe₂ in exchange for the surface's halide", "what_changes": "the surface", "here": "HfF₄(100)"}, {"series": "On surfaces of HfF₄, a metal atom takes 2 NMe₂ in exchange for the surface's halide", "what_changes": "the face or the site", "here": "HfF₄(100)"}, {"series": "On HfF₄(100), one Hf atom takes 2 of an anionic ligand in exchange for the surface's halide", "what_changes": "the ligand", "here": "NMe₂"}, {"series": "On HfF₄(100), one Hf atom takes one NMe₂ after another", "what_changes": "their number", "here": 2}], "method": {"slab": "The slab was cut from the crystal, at r²SCAN+rVV10's lattice, as a stoichiometric and nonpolar one whose ending the learned potential PET-MAD chose. Both its sides were relaxed in r²SCAN+rVV10 before its lowest atoms were held. For this record DFT relaxed all but the 54 held atoms of the slab's 160 (Hf₃₂F₁₂₈), in a periodic cell of 12.51 by 12.51 Å at 104° (1.52 nm²) that is 32.5 Å high.", "dft": "Plane-wave PAW DFT in our DFT code, with a cutoff of 570 eV (around which the plane waves fade out), the Γ point alone, Gaussian smearing of 0.02 eV and a dipole correction. Each gas is one molecule in a box, at the same cutoff. Structures were converged on r²SCAN+rVV10's own forces, to 0.03 eV/Å unless a doubt says otherwise, by our optimiser, in which a learned potential only chooses the next point. Each energy is then a single point with a search for lower electronic states, magnetic ones included. The values in HSE06-D3(BJ), rev-vdW-DF2, RPBE and ωB97M-V are such single points on r²SCAN+rVV10's structures, and not those methods' own minima or saddles. RPBE has no dispersion term, so can put a state that dispersion binds, as it does a large adsorbed molecule, far too high.", "search": "Each changed surface was searched with the potential PET-MAD-S 1.6, learned from r²SCAN without spin, with D3(BJ) added, in 144 to 528 relaxations from random starts, short hot dynamics, ligands placed anew and hops of anions. Only forms in which every ligand is whole and bonded to the reacting atom, and no other metal atom has moved by over 1.6 Å, were counted. Those counts include a deeper search, from new starts and with more moves of anions, for the surface with 2 NMe₂ on its Hf atom and 2 F fewer and the surface without its Hf atom and 4 F. The vacancy was also searched without the limit on moves, which gained 0.1 eV at most. Molecules' shapes and spins were searched with the learned potential OrbMol-v2. DFT relaxed the lowest one or few of each, and its own lowest is given. A lower form may exist.", "crystal": "The bulk crystal is HfF₄ in the space group C2/c, relaxed in r²SCAN+rVV10, with a 3×3×4 mesh of k-points."}, "known_errors": ["This sort missed our check against the temperatures at which chlorosilanes and TiCl₄ begin to etch fluoride powders, which tests only an order. Over 17 cases, the energy of an atom's whole removal from one flat face in r²SCAN+rVV10 put 28 of 38 like pairs (74%) in the measured order, where the mark was 75% and chance gives 50%. Those cases rest on seven slabs, and no other ligand or sort of surface was tested.", "A search with twice the effort and another seed led DFT to a form of one of the changed surfaces over 0.1 eV lower in 11 of 46 repeated cases (by up to 1.33 eV). Those repeats were made without any deeper search. On halides, slabs with 1.5 to 2.1 times the atoms changed 12 cases' energies by 0.076 eV on average (2.1% of their mean size), and by at most 0.22. VASP, on the same structures and where it found the same total moments, changed 26 cases' energies by 0.035 eV on average (1.3% of their mean size), and by at most 0.18. A finer k-mesh changed 24 cases' energies by 0.007 eV on average (0.2% of their mean size), and by at most 0.08.", "With two or more ligands on the atom, one search alone can miss a far lower form. ", "Molecules and crystals passed our check of the changes between like cases, against measured or tabulated enthalpies, which include the vibrations that these energies lack. r²SCAN+rVV10's mean errors, with their shares of the enthalpies' mean size, were 0.17 eV (5%) for 19 sublimations of halides, 0.10 eV (9%) for 13 gaseous dimers and adducts, 0.31 eV (33%) for 9 gas reactions that each exchange two to four F for Cl (half of it from InF₃ alone) and 0.33 eV (35%) for 4 reactions that form gaseous acetylacetonates. In the first two groups its values mostly lie above the enthalpies. On r²SCAN+rVV10's structures the four shares were 4, 8, 50 and 52% in HSE06-D3(BJ); 11, 10, 39 and 46% in rev-vdW-DF2; 43, 42, 41 and 53% in RPBE; 4, 5, 35 and 24% in ωB97M-V.", "Energies are electronic ones, extrapolated to no smearing, with no zero-point, thermal or entropy terms and no spin–orbit coupling. They hold for this slab and coverage, and the slab's size wasn't varied for this case.", "These are differences between minima. No barrier was calculated, nor any decomposition of the ligands, and each gas is the one written molecule, though some would condense or form larger ones."], "values": [{"quantity": "energy to take up the last ligand from its acid", "definition": "[the surface with 1 NMe₂ on its Hf atom and 1 F fewer] + HNMe₂ → [the surface with 2 NMe₂ on its Hf atom and 2 F fewer] + HF", "eV": {"r²SCAN+rVV10": 0.99, "HSE06-D3(BJ)": 0.99, "rev-vdW-DF2": 1.0, "RPBE": 1.77, "ωB97M-V": 0.92}, "agreement": "The 4 methods with dispersion agree on the sign, and span 0.08 eV, or 8% of r²SCAN+rVV10's value. RPBE, without dispersion, has the same sign as r²SCAN+rVV10."}, {"quantity": "energy for the atom to leave with its ligands", "definition": "[the surface with 2 NMe₂ on its Hf atom and 2 F fewer] → [the surface without its Hf atom and 4 F] + HfF₂(NMe₂)₂", "eV": {"r²SCAN+rVV10": 4.23, "HSE06-D3(BJ)": 3.75, "rev-vdW-DF2": 3.15, "RPBE": 0.29, "ωB97M-V": 4.32}, "agreement": "The 4 methods with dispersion agree on the sign, and span 1.17 eV, or 28% of r²SCAN+rVV10's value. RPBE, without dispersion, has the same sign as r²SCAN+rVV10."}, {"quantity": "energy for the atom to leave as its plain halide", "definition": "[the starting surface] → [the surface without its Hf atom and 4 F] + HfF₄", "eV": {"r²SCAN+rVV10": 3.65, "HSE06-D3(BJ)": 3.23, "rev-vdW-DF2": 2.69, "RPBE": 0.81, "ωB97M-V": 3.69}, "agreement": "The 4 methods with dispersion agree on the sign, and span 1.00 eV, or 27% of r²SCAN+rVV10's value. RPBE, without dispersion, has the same sign as r²SCAN+rVV10."}, {"quantity": "energy of the whole removal from this site", "definition": "[the starting surface] + 2 HNMe₂ → [the surface without its Hf atom and 4 F] + HfF₂(NMe₂)₂ + 2 HF", "eV": {"r²SCAN+rVV10": 5.9, "HSE06-D3(BJ)": 5.36, "rev-vdW-DF2": 4.85, "RPBE": 3.24, "ωB97M-V": 5.93}, "agreement": "The 4 methods with dispersion agree on the sign, and span 1.08 eV, or 18% of r²SCAN+rVV10's value. RPBE, without dispersion, has the same sign as r²SCAN+rVV10."}, {"quantity": "energy of the whole removal from the bulk crystal", "definition": "[one Hf atom's share of the bulk crystal] + 2 HNMe₂ → HfF₂(NMe₂)₂ + 2 HF", "eV": {"r²SCAN+rVV10": 4.98, "HSE06-D3(BJ)": 4.52, "rev-vdW-DF2": 4.14, "RPBE": 2.92, "ωB97M-V": 5.02}, "agreement": "The 4 methods with dispersion agree on the sign, and span 0.88 eV, or 18% of r²SCAN+rVV10's value. RPBE, without dispersion, has the same sign as r²SCAN+rVV10."}, {"quantity": "energy to take up the last ligand from another reagent", "definition": "[the surface with 1 NMe₂ on its Hf atom and 1 F fewer] + Ga(NMe₂)₃ → [the surface with 2 NMe₂ on its Hf atom and 2 F fewer] + GaF(NMe₂)₂", "eV": {"r²SCAN+rVV10": 0.26, "HSE06-D3(BJ)": 0.31, "rev-vdW-DF2": 0.31, "RPBE": 0.86, "ωB97M-V": 0.22}, "agreement": "The 4 methods with dispersion agree on the sign, and span 0.09 eV, or 35% of r²SCAN+rVV10's value. RPBE, without dispersion, has the same sign as r²SCAN+rVV10."}, {"quantity": "energy of the whole removal from this site by that reagent", "definition": "[the starting surface] + 2 Ga(NMe₂)₃ → [the surface without its Hf atom and 4 F] + HfF₂(NMe₂)₂ + 2 GaF(NMe₂)₂", "eV": {"r²SCAN+rVV10": 4.43, "HSE06-D3(BJ)": 4.0, "rev-vdW-DF2": 3.47, "RPBE": 1.42, "ωB97M-V": 4.54}, "agreement": "The 4 methods with dispersion agree on the sign, and span 1.07 eV, or 24% of r²SCAN+rVV10's value. RPBE, without dispersion, has the same sign as r²SCAN+rVV10."}], "notes": ["In the search for the surface with 2 NMe₂ on its Hf atom and 2 F fewer, the learned potential met a form 0.31 eV below its own lowest, in which a ligand was no longer bonded to the reacting atom, and which DFT didn't calculate. That form was passed over, so the state may be metastable."], "states": {"about": "All of these are r²SCAN+rVV10's, unless a key names another method. An atom's number is its place in the cell, and a bonded neighbour is any atom within about 1.3 times the sum of the covalent radii. A slab's gap and edges are those of the whole thin slab at its k-points, surface states and underside included, so they aren't the material's own. Where a molecule has no bound empty level, its LUMO is a state of its box. The dipole is the whole cell's, and is positive where its positive end is on top. Numbers differ from state to state. Positions are those of the reacting atom, its ligands and their bonded neighbours, or of the atoms around a vacancy, with the vacuum along +z.", "each": [{"state": "the starting surface", "formula": "Hf₃₂F₁₂₈", "bonded_neighbours_Å": {"Hf30": "F148 1.87, F128 2.01, F134 2.02, F117 2.02, F139 2.04, F109 2.11"}, "bonds_that_tie_it_to_the_surface_Å": {"Hf30": [2.01, 2.02, 2.02, 2.04, 2.11]}, "bader_charges_e": {"Hf30": 2.91}, "gap_eV": {"r²SCAN+rVV10": 6.05, "HSE06-D3(BJ)": 7.61}, "band_edges_from_the_vacuum_eV": {"r²SCAN+rVV10": {"highest_filled": -10.83, "lowest_empty": -4.78}, "HSE06-D3(BJ)": {"highest_filled": -11.99, "lowest_empty": -4.38}}, "dipole_e_Å": 0.0, "positions_Å": "Hf30 4.20 6.51 17.83; F109 5.38 6.00 16.17; F117 4.10 4.52 18.15; F128 5.95 7.34 18.35; F134 3.69 8.34 17.14; F139 2.76 6.08 16.46; F148 3.32 6.80 19.46"}, {"state": "the surface with 1 NMe₂ on its Hf atom and 1 F fewer", "formula": "Hf₃₂C₂H₆NF₁₂₇", "other_starts_relaxed_by_dft_lie_higher_by_eV": [0.0, 0.11, 0.45], "bonded_neighbours_Å": {"Hf30": "N160 1.96, F128 2.03, F134 2.05, F117 2.06, F139 2.08, F109 2.15, C161 2.74"}, "bonds_that_tie_it_to_the_surface_Å": {"Hf30": [2.03, 2.05, 2.06, 2.08, 2.15]}, "ligands'_bonds_to_metal_atoms_Å": ["NMe₂: N160–Hf30 1.96"], "rise_from_its_starting_place_Å": 0.05, "bader_charges_e": {"Hf30": 2.75, "N160": -1.25, "sum over the ligands": -0.39}, "gap_eV": {"r²SCAN+rVV10": 2.53, "HSE06-D3(BJ)": 3.58}, "dipole_e_Å": 0.51}, {"state": "the surface with 2 NMe₂ on its Hf atom and 2 F fewer", "formula": "Hf₃₂C₄H₁₂N₂F₁₂₆", "other_starts_relaxed_by_dft_lie_higher_by_eV": [0.0, 0.51, 0.79], "bonded_neighbours_Å": {"Hf30": "N168 1.99, N159 2.23, F133 2.03, F116 2.06, F138 2.10, F109 2.16"}, "bonds_that_tie_it_to_the_surface_Å": {"Hf30": [2.03, 2.06, 2.1, 2.16]}, "ligands'_bonds_to_metal_atoms_Å": ["NMe₂: N159–Hf21 2.30, N159–Hf30 2.23", "NMe₂: N168–Hf30 1.99"], "rise_from_its_starting_place_Å": 0.1, "bader_charges_e": {"Hf30": 2.71, "N159": -1.26, "N168": -1.25, "sum over the ligands": -0.97}, "gap_eV": {"r²SCAN+rVV10": 2.44, "HSE06-D3(BJ)": 3.49}, "band_edges_from_the_vacuum_eV": {"r²SCAN+rVV10": {"highest_filled": -6.33, "lowest_empty": -3.89}, "HSE06-D3(BJ)": {"highest_filled": -6.96, "lowest_empty": -3.48}}, "dipole_e_Å": 0.74, "positions_Å": "Hf21 7.58 8.74 17.89; Hf30 4.18 6.47 17.93; F109 5.43 5.98 16.25; F116 4.14 4.42 18.01; F133 3.65 8.35 17.34; F138 2.79 6.11 16.39; N159 6.05 7.30 18.82; C160 6.74 6.01 19.14; C161 5.68 7.93 20.13; H162 7.13 5.54 18.24; H163 6.06 5.30 19.64; H164 7.57 6.18 19.83; H165 6.57 8.33 20.63; H166 5.22 7.20 20.79; H167 4.98 8.75 19.97; N168 3.12 6.34 19.61; C169 3.24 5.32 20.64; C170 2.06 7.27 19.98; H171 4.02 4.59 20.40; H172 2.30 4.78 20.76; H173 3.49 5.78 21.60; H174 1.89 8.02 19.21; H175 2.30 7.80 20.91; H176 1.12 6.73 20.13"}, {"state": "HNMe₂", "formula": "C₂H₇N", "bonded_neighbours_Å": {"H1": "N2 1.01"}, "bader_charges_e": {"H1": 0.34, "N2": -1.03}}, {"state": "HF", "formula": "HF", "bonded_neighbours_Å": {"H1": "F2 0.92"}, "bader_charges_e": {"H1": 0.72, "F2": -0.72}}, {"state": "the surface without its Hf atom and 4 F", "formula": "Hf₃₁F₁₂₄", "other_starts_relaxed_by_dft_lie_higher_by_eV": [0.05, 0.13, 0.31], "bonded_neighbours_Å": {"F136": "Hf30 1.91", "F115": "Hf24 1.88", "Hf21": "F126 1.88, F138 1.89, F108 2.01, F109 2.11, F125 2.13, F112 2.14", "Hf24": "F115 1.88, F140 1.89, F141 2.03, F116 2.07, F121 2.11, F130 2.13", "Hf29": "F143 1.86, F129 2.03, F123 2.05, F128 2.06, F127 2.06, F137 2.08", "Hf22": "F52 2.02, F50 2.03, F112 2.04, F53 2.04, F45 2.08, F118 2.08, F111 2.09", "F126": "Hf21 1.88", "Hf25": "F139 1.88, F131 1.91, F122 2.13, F141 2.14, F117 2.15, F114 2.16, F108 2.20"}, "gap_eV": {"r²SCAN+rVV10": 5.8, "HSE06-D3(BJ)": 7.39}, "dipole_e_Å": -0.1, "positions_Å": "Hf21 -1.84 -3.47 17.81; Hf22 -2.16 -6.42 15.01; Hf24 2.93 2.53 17.92; Hf25 -0.41 0.39 17.89; Hf29 2.57 10.26 16.90; F115 2.97 4.06 19.01; F126 -1.27 -4.56 19.22; F136 2.88 6.15 16.21"}, {"state": "HfF₂(NMe₂)₂", "formula": "HfC₄H₁₂N₂F₂", "bonded_neighbours_Å": {"Hf1": "F2 1.91, F3 1.92, N4 2.00, N13 2.01"}, "bader_charges_e": {"Hf1": 2.56, "F2": -0.73, "F3": -0.73, "N4": -1.28, "N13": -1.28}, "homo_lumo_gap_eV": {"r²SCAN+rVV10": 4.89, "HSE06-D3(BJ)": 5.42}, "positions_Å": "Hf1 9.34 9.33 9.29; F2 8.39 10.34 10.62; F3 10.22 10.46 8.01; N4 8.12 8.03 8.38; C5 8.61 7.43 7.15; C6 6.78 7.60 8.72; H7 7.97 7.67 6.29; H8 8.66 6.34 7.23; H9 9.62 7.79 6.92; H10 6.06 7.84 7.93; H11 6.45 8.08 9.64; H12 6.74 6.51 8.88; N13 10.76 8.22 10.18; C14 11.80 9.01 10.81; C15 10.96 6.80 10.31; H16 11.62 10.08 10.68; H17 12.79 8.80 10.36; H18 11.87 8.81 11.88; H19 10.99 6.50 11.37; H20 11.92 6.49 9.86; H21 10.16 6.25 9.82"}, {"state": "HfF₄", "formula": "HfF₄", "bonded_neighbours_Å": {"Hf1": "F5 1.89, F2 1.89, F4 1.89, F3 1.89"}, "bader_charges_e": {"Hf1": 2.78, "F5": -0.69}}, {"state": "Ga(NMe₂)₃", "formula": "GaC₆H₁₈N₃", "bonded_neighbours_Å": {"Ga1": "N11 1.81, N20 1.81, N2 1.81"}, "bader_charges_e": {"Ga1": 1.65, "N20": -1.27}}, {"state": "GaF(NMe₂)₂", "formula": "GaC₄H₁₂N₂F", "bonded_neighbours_Å": {"Ga1": "F2 1.76, N3 1.79, N12 1.79"}, "bader_charges_e": {"Ga1": 1.75, "F2": -0.75, "N12": -1.28}}]}, "run_times": ["r²SCAN+rVV10 relaxation in our DFT code, with the learned potential PET-MAD choosing the steps, 17 runs (155 to 176 atoms): 59 to 520 s each on 16 vCPUs (AMD EPYC, Intel Xeon).", "r²SCAN+rVV10 single point in our DFT code, with a search for lower electronic states, 17 runs (155 to 176 atoms): 144 to 599 s each on 16 vCPUs (AMD EPYC, Intel Xeon).", "search for low forms with the learned potential PET-MAD and D3(BJ), 5 runs (155 to 176 atoms): 1,663 to 5,680 s each on 16 vCPUs (AMD EPYC, Intel Xeon).", "search for low forms with the learned potential PET-MAD and D3(BJ), 3 runs (155 to 160 atoms): 2,916 to 3,122 s each on 32 vCPUs (AMD EPYC).", "rev-vdW-DF2 single point in our DFT code, with a search for lower electronic states, 5 runs (155 to 176 atoms): 68 to 191 s each on 16 vCPUs (AMD EPYC, Intel Xeon).", "RPBE single point in our DFT code, with a search for lower electronic states, 5 runs (155 to 176 atoms): 55 to 136 s each on 16 vCPUs (AMD EPYC).", "HSE06-D3(BJ) single point in our DFT code, with a search for lower electronic states, 4 runs (155 to 176 atoms): 26 to 37 s each on one H200.", "ωB97M-V single point in our DFT code, with a search for lower electronic states, 4 runs (155 to 176 atoms): 72 to 79 s each on one H200.", "search for a molecule's low forms with the learned potential OrbMol-v2, 6 runs (2 to 28 atoms): 16 to 105 s each on 8 vCPUs (AMD EPYC, Intel Xeon).", "r²SCAN+rVV10 relaxation of a molecule in our DFT code, with the learned potential OrbMol-v2 choosing the steps, 6 runs (2 to 28 atoms): 12 to 103 s each on 16 vCPUs (AMD EPYC).", "r²SCAN+rVV10 single point of a molecule in our DFT code, with a search for lower electronic states, 3 runs (2 to 10 atoms): 32 to 57 s each on 8 vCPUs (AMD EPYC).", "rev-vdW-DF2 single point of a molecule in our DFT code, with a search for lower electronic states, 3 runs (2 to 10 atoms): 18 to 26 s each on 8 vCPUs (AMD EPYC).", "RPBE single point of a molecule in our DFT code, with a search for lower electronic states, 3 runs (2 to 10 atoms): 9 to 13 s each on 8 vCPUs (AMD EPYC).", "HSE06-D3(BJ) single point of a molecule in our DFT code, with a search for lower electronic states, 2 runs (2 to 10 atoms): 19 to 29 s each on 8 vCPUs (AMD EPYC).", "ωB97M-V single point of a molecule in our DFT code, with a search for lower electronic states, 2 runs (2 to 10 atoms): 66 to 83 s each on 8 vCPUs (AMD EPYC).", "HSE06-D3(BJ) single point in our DFT code, with a search for lower electronic states (155 atoms): 26 s on one H100.", "ωB97M-V single point in our DFT code, with a search for lower electronic states (155 atoms): 77 s on one H100.", "r²SCAN+rVV10 single point of a molecule in our DFT code, with a search for lower electronic states, 3 runs (20 to 28 atoms): 36 to 92 s each on 16 vCPUs (AMD EPYC).", "rev-vdW-DF2 single point of a molecule in our DFT code, with a search for lower electronic states, 3 runs (20 to 28 atoms): 24 to 84 s each on 16 vCPUs (AMD EPYC, Intel Xeon).", "RPBE single point of a molecule in our DFT code, with a search for lower electronic states, 3 runs (20 to 28 atoms): 15 to 26 s each on 16 vCPUs (AMD EPYC, Intel Xeon).", "HSE06-D3(BJ) single point of a molecule in our DFT code, with a search for lower electronic states, 4 runs (5 to 28 atoms): 11 to 22 s each on one H200.", "ωB97M-V single point of a molecule in our DFT code, with a search for lower electronic states, 3 runs (20 to 28 atoms): 17 to 38 s each on one H200.", "ωB97M-V single point of a molecule in our DFT code, with a search for lower electronic states (5 atoms): 17 s on one H100.", "r²SCAN+rVV10 single point of the bulk crystal in our DFT code, with a search for lower electronic states (30 atoms): 32 s on 16 vCPUs (AMD EPYC).", "rev-vdW-DF2 single point of the bulk crystal in our DFT code, with a search for lower electronic states (30 atoms): 13 s on 16 vCPUs (AMD EPYC).", "RPBE single point of the bulk crystal in our DFT code, with a search for lower electronic states (30 atoms): 12 s on 16 vCPUs (AMD EPYC).", "HSE06-D3(BJ) single point of the bulk crystal in our DFT code, with a search for lower electronic states (30 atoms): 26 s on one H200.", "ωB97M-V single point of the bulk crystal in our DFT code, with a search for lower electronic states (30 atoms): 43 s on one H200."]}